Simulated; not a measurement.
{"formula": "FeCoRhPt", "space_group": "I-4m2", "property": "Bader charges", "method": {"name": "r²SCAN, with Bader's analysis of the density", "program": "our DFT code", "known_error": "In our tests on over 100 crystals, our DFT code's and VASP's mean charges of an element differed by 0.01 e in the median, and by about 0.3 e at most, in perchlorates, where our DFT code's match a calculation with all the electrons."}, "notes": ["A Bader charge is not an oxidation state: in a salt it's usually smaller, and in an alloy it also counts how the atoms share the space.", "Our own script averages the atoms' charges, and gives any maximum of the density on a bond between two like atoms of a non-metal or metalloid to those atoms.", "Electrons between the atoms, as in an electride, count as an atom's unless the density has a maximum there.", "The values leave out spin–orbit coupling.", "The remaining notes are on the crystal's structure and ground state.", "r²SCAN puts the magnetic metals Cr, Fe and Co too low in energy beside many of their compounds, so one that has been made can seem unstable, most of all where that element is among its competing phases.", "The magnetic orders were compared without spin–orbit coupling, which is strong on Rh, and can change which is lowest.", "r²SCAN can give a metal moments that are too large, or that the real one lacks, and can choose the wrong order."], "values": {"mean_charges_e": {"Fe": 0.77, "Co": 0.46, "Rh": -0.37, "Pt": -0.87}, "mean_basin_volumes_Å3": {"Fe": 9.9, "Co": 10.4, "Rh": 15.3, "Pt": 17.8}}, "structure": {"cell": {"a": 3.866, "c": 7.145}, "sites": [["Fe", "2a", 0, 0, 0], ["Co", "2b", 0, 0, 0.5], ["Rh", "2c", 0, 0.5, 0.25], ["Pt", "2d", 0, 0.5, 0.75]], "relaxed_in": "r²SCAN", "starting_structure": "a calculated one from the Alexandria database"}, "ground_state": {"method": "r²SCAN", "program": "our DFT code", "energy_above_hull_meV_per_atom": 32, "magnetic_order": "ferromagnetic"}, "run_times": {"this_property": ["Our DFT code, r²SCAN single point with Bader charges (4 atoms, 3,888 k-points, spin-polarised): 2.4 min on 4 vCPUs (AMD EPYC)."]}}